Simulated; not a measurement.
{"formula": "CsYCdSe3", "space_group": "Cmcm", "property": "relaxed structure and ground state", "method": {"name": "MS2", "program": "VASP 6.6.1", "in_general": "The crystal is relaxed with density functional theory in VASP, a plane-wave PAW code, using MS2, a meta-GGA functional, with spin. DFT starts from a learned potential's guess (PET-MAD or PET-OMat) where that lies near the starting structure, and from the starting structure too where the guess goes far. A few collinear magnetic orders are tried wherever a moment survives, and the relaxation keeps the starting symmetry unless such an order lowers it. All this is at 0 K, for perfectly ordered crystals, without zero-point energy, spin–orbit coupling, a Hubbard U or long-range dispersion forces. VASP gives the energies, forces and stresses, and our own optimiser moves the atoms and the cell, with the stress corrected for the finite cutoff. In our tests, runs on one structure settled in states up to 0.17 eV per atom apart, and volumes were up to 8% too small."}, "values": {"volume_Å3_per_atom": 31.74, "density_g_per_cm3": 4.98, "formation_energy_eV_per_atom": -1.467, "band_gap_eV": 2.6, "least_direct_gap_eV": 2.6, "magnetic_order": "none"}, "structure": {"cell": {"a": 4.259, "b": 16.125, "c": 11.093}, "sites": [["Cs", "4c", 0, 0.255, 0.25], ["Y", "4a", 0, 0, 0], ["Cd", "4c", 0, 0.5392, 0.25], ["Se", "4c", 0, 0.9395, 0.25], ["Se", "8f", 0, 0.3821, 0.5462]], "relaxed_in": "MS2", "starting_structure": "a measured one from the Crystallography Open Database", "before_relaxation": {"space_group": "Cmcm", "cell": {"a": 4.239, "b": 15.819, "c": 11.064}, "sites": [["Cs", "4c", 0, 0.2576, 0.25], ["Y", "4a", 0, 0, 0], ["Cd", "4c", 0, 0.5423, 0.25], ["Se", "4c", 0, 0.9408, 0.25], ["Se", "8f", 0, 0.3796, 0.5451]]}}, "measured": ["Measured at 153 K: a = 4.239 Å, b = 15.819 Å and c = 11.064 Å (Mitchell et al., Inorganic Chemistry, 2003; COD 4313788). The relaxed volume is 2.7% larger. In the measured cell, the relaxed fractional coordinates put every atom within 0.05 Å of its measured place."], "notes_on_the_results": {"notes": ["Relaxed CsYCdSe₃: space group Cmcm, 12 atoms in the primitive cell, 31.74 Å³ per atom, 4.98 g/cm³", "Neighbours: Cs has 8 Se (2 at 3.66, 4 at 3.81 and 2 at 3.87 Å). Y has 6 Se (4 at 2.90 and 2 at 2.94 Å) [YSe₆ octahedron, angles 85 to 95°]. Cd has 4 Se (2 at 2.59 and 2 at 2.67 Å) [CdSe₄ tetrahedron, angles 106 to 121°]. Se1 has 2 Cd at 2.67 Å (106° apart), 2 Y at 2.94 Å and 2 Cs at 3.66 Å. Se2 has 1 Cd at 2.59 Å, 2 Y at 2.90 Å and 3 Cs (2 at 3.81 and 1 at 3.87 Å). The shortest Y–Cd distance is 3.55 Å.", "Formation energy: −1.467 eV per atom, from bcc Cs (space group Im-3m), hcp Y (space group P6_3/mmc, ferromagnetic in MS2, unlike the real metal), hcp Cd (space group P6_3/mmc) and trigonal Se (space group P3_121).", "Magnetism: no moments survive from a start with parallel spins.", "Band gap (MS2): 2.60 eV, direct, at Γ."]}, "run_times": {"this_calculation": ["VASP, MS2 single point, 2 runs (12 atoms): 5.1 min (81 k-points) and 5.8 min (20 k-points, spin-polarised, light settings) on 4 vCPUs (Intel Xeon).", "The learned potential PET-OMat, finite-difference Hessian to precondition DFT's relaxation (12 atoms): 14 s on 4 vCPUs (Intel Xeon).", "VASP, MS2 relaxation (12 atoms, 20 k-points, 3 steps): 4.8 min on 16 vCPUs (AMD EPYC).", "VASP, MS2 single point with band energies (12 atoms, 24 k-points, bands at 53 k-points): 5.0 min on 16 vCPUs (AMD EPYC).", "Together these used 3.4 vCPU-hours."]}}